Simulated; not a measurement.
{"formula": "TaCo3", "space_group": "Pm-3m", "property": "vacancy", "of": {"defect": "Ta vacancy", "ends_as": "Co on Ta's site, 4.4 Å from a vacancy of Co", "charge": 0}, "method": {"name": "r²SCAN supercell, relaxed in a fixed cell", "program": "dft", "known_error": "In 25 pure metals the vacancy's energy was 0.3 eV from the measured one on average and up to 1.1 eV off; no alloy or metallic compound was checked, and of magnetic compounds only two oxides, whose O vacancies were 0.3 and 0.9 eV too high."}, "notes": ["It is in a ferromagnetic supercell of 64 atoms that repeats every 10.2 Å.", "In the compound the chemical potential of Ta is at most its element's, and wherever it is lower, the vacancy costs less by as much.", "The values leave out spin–orbit coupling.", "The remaining notes are on the crystal's structure and ground state.", "A real form can lie above another if it is made at high pressure or temperature. DFT can also misrank two forms, as r²SCAN puts rutile above anatase, and hcp Co above bcc.", "r²SCAN puts the magnetic metals Cr, Fe and Co too low in energy beside many of their compounds, so one that has been made can seem unstable, most of all where that element is among its competing phases.", "r²SCAN can give a metal moments that are too large, or that the real one lacks, and can choose the wrong order."], "caution": "The crystal's structure or ground state is in some doubt; see the notes after the results.", "values": {"formation_energy_with_its_atom_put_in_its_element_eV": 2.6, "the_same_with_no_atom_moved_eV": 3.64, "element_as": "bcc Ta (space group Im-3m)", "change_of_net_moment_muB": 5.0}, "structure": {"cell": {"a": 3.619}, "sites": [["Ta", "1a", 0, 0, 0], ["Co", "3c", 0, 0.5, 0.5]], "relaxed_in": "r²SCAN", "starting_structure": "a measured one from the Crystallography Open Database"}, "ground_state": {"method": "r²SCAN", "program": "dft", "energy_above_hull_meV_per_atom": 28, "magnetic_order": "ferromagnetic"}, "notes_on_the_results": {"notes": ["Relaxing moves the nearest atoms: 12 Co by 0.08 Å inwards on average. One Co atom moves into the empty site and leaves its own, so the defect is an antisite, 4.4 Å from a vacancy of Co. The distances that shorten by 0.4 Å or more, to under 3.6 Å, are 1 Co–Co from 6.27 to 2.46 Å, 2 Co–Co from 5.72 to 2.47 Å, 2 Co–Co from 6.77 to 2.47 Å, 2 Co–Co from 5.12 to 2.48 Å, 2 Co–Co from 4.43 to 2.49 Å and 1 Co–Co from 3.62 to 2.49 Å.", "A learned potential (PET-OMat) gave DFT its first guess, and found no other low minimum by pushing the atoms around this vacancy. The potential also relaxed nearby atoms of other elements into the empty site. Only its lowest result was a further starting structure for DFT, with one Co moved in from 4.4 Å away, though the nearest Co lies at 2.6 Å. That led to the lowest form. A form with the site still empty could persist behind a barrier, which wasn't calculated. Such a search can miss a still lower form. Also relaxed: the same site from its first guess, 0.27 eV higher (its largest move is Co's 0.11 Å).", "The remaining notes are on the crystal's structure and ground state.", "Another structure of this formula, a measured one (COD 1538487) in space group R-3m, lies 7 meV per atom below the crystal."]}, "run_times": {"this_property": ["The learned potential PET-OMat, relaxations of a supercell with a vacancy (63 atoms, 1 defect position): 22 s on 16 vCPUs (Intel Xeon).", "r²SCAN relaxation in a fixed cell (63 atoms, 3×3×3 k-mesh, spin-polarised, 6 steps): 36 s on 16 vCPUs (AMD EPYC).", "r²SCAN single point, 2 runs (4 atoms, spin-polarised): 5 s (432 k-points) and 9 s (3,456 k-points) on 4 vCPUs (AMD EPYC).", "r²SCAN single point, 2 runs (63 atoms, spin-polarised): 22 s (3×3×3 k-mesh) and 85 s (6×6×6 k-mesh) on 16 vCPUs (AMD EPYC).", "r²SCAN relaxation in a fixed cell, 2 runs (3×3×3 k-mesh, spin-polarised): 3.8 min (63 atoms, 6 steps) and 7.5 min (64 atoms, 5 steps) on 16 vCPUs (Intel Xeon).", "r²SCAN single point, 2 runs (63 atoms, 3×3×3 k-mesh, spin-polarised): 4.9 to 11 min each on 16 vCPUs (Intel Xeon).", "r²SCAN single point (63 atoms, 6×6×6 k-mesh, spin-polarised): 17 min on 32 vCPUs (Intel Xeon).", "Together these used 17 vCPU-hours.", "Its runs, timed or not, include those on the perfect crystal, but not any shared ones behind its element's energy.", "Besides those, the learned potential PET-OMat, relaxations with an atom of another element moved into the empty site: 6 min on 16 vCPUs (AMD EPYC), for 64 vacancies at once."]}}